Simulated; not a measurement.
{"formula": "Mg4Sn3", "space_group": "Immm", "property": "electric field gradients and quadrupole couplings", "method": {"name": "r²SCAN", "program": "dft", "known_error": "In our tests on 74 crystals, 83 quadrupole couplings of various elements lay typically 10% from the measured ones, and within 25% four times in five, though small ones can be far off."}, "notes": ["The gradients are for atoms at rest. Vzz is the tensor's principal value of largest size. A coupling is the size of eQVzz/h, for the isotope's tabulated quadrupole moment Q (Stone, IAEA, INDC(NDS)-0833, 2021). A site's number counts its element's sites in the structure's order.", "Spin–orbit coupling is left out, which can move the gradients at and beside Sn. In our tests it moved some heavy elements' by next to nothing, and Bi's in Bi₂Se₃ by over half.", "The remaining notes are on the crystal's structure and ground state.", "r²SCAN puts grey tin, the reference for Sn, about 0.1 eV per atom too far below white tin, the metal (against the real difference in Mehl et al., arXiv:2010.07168). So a metal's formation energy can be about 0.1 eV too high for each Sn atom, as our fit to measured intermetallics also finds, with a wide scatter. That changes its energy above the hull only where elemental Sn is a competing phase."], "caution": "Some of these results are doubtful; see the notes after them.", "values": {"sites": {"Mg1": {"Vzz_1e21_V_per_m2": 0.2, "asymmetry": 0.55, "Vzz_axis": "along a (towards a neighbouring Mg)", "isotope": "25Mg", "quadrupole_coupling_size_MHz": 0.966, "highest_NQR_line_MHz": 0.275}, "Mg2": {"Vzz_1e21_V_per_m2": -0.17, "asymmetry": 0.65, "Vzz_axis": "along c (towards a neighbouring Mg)", "isotope": "25Mg", "quadrupole_coupling_size_MHz": 0.816, "highest_NQR_line_MHz": 0.229}, "Sn1": {"Vzz_1e21_V_per_m2": -13.1, "asymmetry": 0.22}, "Sn2": {"Vzz_1e21_V_per_m2": -10.0, "asymmetry": 0.85}}}, "structure": {"cell": {"a": 3.349, "b": 4.308, "c": 22.568}, "sites": [["Mg", "4i", 0, 0, 0.2875], ["Mg", "4i", 0, 0, 0.428], ["Sn", "2a", 0, 0, 0], ["Sn", "4i", 0, 0, 0.1494]], "relaxed_in": "r²SCAN", "starting_structure": "a calculated one from the Alexandria database"}, "ground_state": {"method": "r²SCAN", "program": "dft", "energy_above_hull_meV_per_atom": 138, "magnetic_order": "none"}, "notes_on_the_results": {"notes": ["At Sn1 and Sn2, a coarser mesh of k-points may change the gradient by up to a quarter, or by 0.04 × 10²¹ V/m² where it is small.", "Where the asymmetry is near 1, Vzz's sign and axis say little."]}, "run_times": {"this_property": ["r²SCAN single point with electric field gradients, 2 runs (7 atoms): 9 s (1,280 k-points) and 16 s (2,700 k-points) on 16 vCPUs (AMD EPYC)."]}}